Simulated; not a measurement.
{"formula": "YScO3", "space_group": "Ibca", "property": "point defect", "of": {"defect": "Zr on Y's site", "site": ["Y", "8e", 0, 0.25, 0.0361]}, "method": {"name": "r²SCAN supercell at one k-point, searched from several starting structures in PBEsol, corrected for its size, and set against HSE06's band edges, with the energies of the states that are stable or nearly so from a larger supercell of 160 atoms", "program": "VASP 6.6.1, with our DFT code for the band edges and the permittivity, and pydefect 0.10.1 for the correction", "known_error": "Twenty donors' levels were 0.15 eV from measured ones on average, but the seven deeper than 0.1 eV were 0.4 off and the worst 1.4; formation energies were 0.5 eV off for Schottky and Frenkel pairs, nearly all in halides, and a like calculation of neutral oxygen vacancies was 0.8 eV off; those tests had no larger supercell."}, "notes": ["The remaining notes are on the crystal's structure and ground state.", "The gap in r²SCAN is typically 20 to 30% too narrow, by our tests."], "caution": "Some of these results are doubtful; see the notes after them.", "values": {"host_band_gap_eV": 5.62, "stable_charges": null, "transition_levels": [{"charges": "+1/0", "above_valence_band_eV": null, "below_conduction_band_eV": null}, {"charges": "0/-1", "above_valence_band_eV": null, "below_conduction_band_eV": null}, {"charges": "-1/-2", "above_valence_band_eV": 5.35, "below_conduction_band_eV": 0.26}, {"charges": "-2/-3", "above_valence_band_eV": 5.46, "below_conduction_band_eV": 0.15}], "formation_energy_with_fermi_level_at_valence_band_top_eV": {"+1": -4.43, "0": null, "-1": 5.53, "-2": 10.88, "-3": 16.35}, "formation_energy_with_fermi_level_in_mid_gap_eV": -1.63, "growth_for_these_energies": {"favours_the_defect": "most", "chemical_potentials_from_elements_at_0_K_eV": {"Zr": -0.2, "Y": -1.28}, "in_equilibrium_with": ["the phases into which the crystal would decompose, in its place", "solid Sc₂O₃ from the Materials Project", "solid Y₃ScO₆ (structure by analogy)", "solid ZrO (structure by analogy)", "solid Y₄Zr₃O₁₂ from the Materials Project"]}, "unpaired_electrons": {"+1": 0, "0": 1, "-1": 0, "-2": 1, "-3": 0}}, "structure": {"cell": {"a": 10.187, "b": 10.213, "c": 10.293}, "sites": [["Y", "8d", 0.25, 0.0322, 0], ["Y", "8e", 0, 0.25, 0.0361], ["Sc", "8b", 0.25, 0.25, 0.25], ["Sc", "8c", 0.4626, 0, 0.25], ["O", "16f", 0.1098, 0.1505, 0.8744], ["O", "16f", 0.1163, 0.1082, 0.1616], ["O", "16f", 0.1577, 0.1224, 0.6182]], "relaxed_in": "r²SCAN", "starting_structure": "an ordered model of a disordered alloy, made by putting other elements into a structure from the Materials Project or the Crystallography Open Database and relaxing it with the learned potential PET-OMat"}, "ground_state": {"method": "r²SCAN", "program": "our DFT code", "energy_above_hull_meV_per_atom": 38, "magnetic_order": "none"}, "notes_on_the_results": {"notes": ["Charges from +1 to −3 were calculated, in a supercell of 80 atoms whose images lie 10.2 Å apart. There, at one mean-value k-point, away from Γ, VASP relaxed 47 defect structures with PBEsol, and then, with r²SCAN, the best at each charge that the defect held. A relaxation stops, often at its first step in the second functional, once it is predicted to gain under 4 meV more in the first or 8 meV in the second, and that gain is counted. One that runs out of steps may have up to 50 meV left. The size correction (after Kumagai and Oba) uses a static permittivity of 14.6 to 17.7 by axis. Each of two sites of Y had its own search through the charges. The numbers here are for the site Y2, on which the defect costs least in r²SCAN, to within 0.05 eV, at a charge of 0.", "Aligned by the mean electrostatic potential, HSE06's valence-band top lies 0.72 eV below r²SCAN's, and its conduction-band bottom 0.36 eV above r²SCAN's, whose gap is 4.54 eV with the supercell's settings. Unless it is said below, a deep level stays put while those edges move, so its depth changes by that edge's shift.", "With r²SCAN, VASP also relaxed the states that are stable or nearly so in a larger supercell, of 160 atoms whose images lie 14.4 Å apart, and corrected them likewise. That changed their energies by 0.00 eV at +1, +0.01 eV at 0, −0.02 eV at 0 with the electron trapped, +0.03 eV at −1, +0.09 eV at −2 and +0.19 eV at −3. The results include those changes, while the structures, the relaxation that follows a capture and any other state's energy are the first cell's. Counting from the valence-band top, the first cell alone gave (+1/0) at 4.84 eV; (0/−1) unsettled at 5.10 eV; (−1/−2) at 5.29 eV; (−2/−3) at 5.36 eV. Not all of that is settled. A still larger cell might move (−2/−3) by up to as much again, either way.", "The charges' crossing (+1/−1) lies 4.98 eV above the valence-band top.", "At a charge of +1, it has 6 O at 2.09 to 2.16 Å, where Y had 6 O at 2.23 to 2.27 Å. At a charge of −1, it has 6 O at 2.12 to 2.34 Å, where Y had 6 O at 2.23 to 2.27 Å. At a charge of −2, with one unpaired electron and 54% of the atoms' spin on two Sc and one Zr, it has 6 O at 2.10 to 2.43 Å, where Y had 6 O at 2.23 to 2.27 Å, and lies 0.3 Å off the site. At a charge of −3, it has 5 O at 2.08 to 2.29 Å, where Y had 6 O at 2.23 to 2.27 Å (of which 1 O is now 2.57 Å away), and lies 0.3 Å off the site. At a charge of 0 the defect has the localised electron. 27% of its orbital is on one Zr, with 26% on one Sc and 11% on one Y nearby. The Zr's 6 bonds to O, of 2.09 to 2.16 Å, lengthen by between 0.00 and 0.10 Å.", "These energies put the crystal 38 meV per atom above its competing phases of other formulas, so it is taken as level with them, which narrows the chemical potentials' range or fixes them.", "The following capture's numbers are only for information, and aren't settled, since the energy of one of its two charges isn't. At a charge of 0 the defect can capture a hole from the valence-band top, which frees 4.82 eV. The atoms then move, by 2.3 amu^½ Å in mass-weighted distance, and give 1.20 eV to phonons, so the emission peaks at 3.61 eV. Of that relaxation, 0.35 eV is the correction for the cell's size, mostly for the ions' polarisation beyond it. The motion and its forces are only those within the cell. By the forces that set off that motion, the phonons' mean energy is 55 meV, and so the Huang–Rhys factor is 22. That makes the band 0.61 eV wide at half its height in the cold, and 0.68 eV at 300 K. The two states' parabolas cross 2.7 eV up, which is the classical barrier to capture without light. Any error in HSE06's gap passes into these energies.", "Where Zr has a partly filled d or f shell, its levels are less sure, since r²SCAN misplaces such a shell. That near the conduction-band bottom, and at so high a charge, (−1/−2) and (−2/−3) may not lie in the gap at all, given the error of the correction for the cell's size.", "The levels on the other site are only for information, and are from r²SCAN's energies in the first supercell, counted from HSE06's valence-band top. On Y1 it costs 0.02 eV more in mid-gap, and has (+1/0) at 4.83 eV; (0/−1) unsettled at 5.08 eV; (−1/−2) at 5.25 eV; (−2/−3) at 5.34 eV.", "At a charge of 0 the electron is loosely trapped. In our tests such ones came out up to 1.1 eV deeper than in HSE06, so that charge's energy and levels aren't settled.", "These numbers aren't settled, and are only for information. The charges that came out stable are +1, 0, −1, −2 and −3. With the Fermi level at the valence-band top, the formation energy came out at 0.38 eV at a charge of 0. A localised carrier's energy is from an orbital of the distorted cell without it, and moves with its band edge from r²SCAN to HSE06. Counted from the valence-band top, the runs put the level (+1/0) at 4.82 eV and the level (0/−1) at 5.15 eV.", "O₂ is taken as no richer than at 1000 K and 1 bar, and all else is at 0 K. With the Fermi level less than 4.43 eV above the valence-band top, or less than 0.17 eV below the conduction-band bottom, its energy is below zero, so it would form until it had pushed the Fermi level back.", "The level (−1/−2) lies inside r²SCAN's own conduction band, and would leave the gap if it moved with that edge to HSE06's. The level (−2/−3) lies inside r²SCAN's own conduction band, and would leave the gap if it moved with that edge to HSE06's. By this method, the last electron at a charge of −2 and −3 is bound hardly more deeply, if at all, than one that traps itself in the perfect crystal, which gains 0.47 eV with its self-interaction avoided. So it may belong or pass to the host, and those charges may not be stable. The charge −2 is stable by only 0.06 eV, which is within this method's error, so it may not be stable at all. Only the nearest neighbours are listed, so longer bonds may be left out. An element's sites are numbered in the order in which the structure lists them. HSE06 often makes so wide a gap too narrow, by a few tenths of an eV or, in the widest, by over 2 eV, so levels may lie further from one edge or both than is given, and one just inside the true gap may be missed. The edges' error also passes into the formation energies of charged states, and of those with a shallow or localised carrier.", "The remaining notes are on the crystal's structure and ground state.", "Another structure of this formula, one from the Materials Project in space group Pnma, lies 23 meV per atom below the crystal."]}, "run_times": {"this_property": ["Our DFT code, r²SCAN single point (40 atoms, 3×3×3 k-mesh): 17 s on 4 vCPUs (AMD EPYC).", "Our DFT code, HSE06 single point with band energies (40 atoms, 16 k-points, bands at 5 k-points): 5.4 min on 16 vCPUs (Intel Xeon).", "Our DFT code, r²SCAN single point with band energies (40 atoms, 32 k-points, bands at 4 k-points): 28 s on 4 vCPUs (Intel Xeon 6975P-C).", "Our DFT code, r²SCAN DFPT Γ-point phonons, permittivity and Born charges with their ground state (40 atoms, 3×3×3 k-mesh, further k-points of its own for the field's response): 7 s on one H100 GPU.", "pydefect, finite-size charge corrections, 71 runs: 1 to 6 s each on 4 vCPUs (AMD EPYC), summing to 3.2 min.", "Its runs, timed or not, include those on the perfect crystal, and any on an element, but not those behind its hull of competing phases."]}}